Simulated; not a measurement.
{"formula": "CsAlP2Se2S5", "space_group": "C2", "property": "refractive index and optical absorption", "method": {"name": "r²SCAN+rVV10 by independent particles, moved to HSE06's gap, without excitons, local fields, phonons or spin–orbit coupling", "program": "dft", "known_error": "In our tests on 54 crystals with direct gaps over 1.2 eV, it missed the refractive index measured below the gap by 3% on average, while Abbe numbers were about a quarter too high, and absorption near the edge was often only half the measured."}, "notes": ["Local fields, which are strong in a molecule or a molecular ion, would lower the index most along its bonds, and can halve the birefringence.", "The onsets share the error of HSE06's gap. In our tests on 150 semiconductors to which it gave 1 to 4 eV, HSE06 missed the measured gap by 0.3 eV on average, and was up to about 1 eV too narrow in ionic ones.", "The remaining notes are on the crystal's structure and ground state.", "The gap in r²SCAN+rVV10 is typically 20 to 30% too narrow, by our tests."], "structure": {"cell": {"a": 8.75, "b": 9.729, "c": 6.773, "beta": 97.39}, "sites": [["Cs", "2a", 0, 0, 0], ["Al", "2b", 0, 0.6048, 0.5], ["P", "4c", 0.1987, 0.2593, 0.5745], ["Se", "4c", 0.1578, 0.6299, 0.2125], ["S", "2b", 0, 0.1306, 0.5], ["S", "4c", 0.1414, 0.4329, 0.7106], ["S", "4c", 0.1824, 0.7742, 0.6618]], "relaxed_in": "r²SCAN+rVV10", "starting_structure": "a calculated one from the Open Quantum Materials Database"}, "values": {"refractive_index_at_long_wavelengths": 2.26, "electronic_permittivity": 5.12, "refractive_index_at_589_nm": 2.38, "refractive_index_at_589_nm_by_polarisation": {"along c": 2.28, "along b": 2.36, "perpendicular to the bc plane": 2.5}, "birefringence_at_long_wavelengths": 0.162, "birefringence_at_589_nm": 0.216, "abbe_number": 13, "onset_of_direct_absorption_at_1_per_μm_eV": 3.06, "onset_above_band_gap_eV": 0.01, "onset_of_direct_absorption_at_10_per_μm_eV": 3.37, "direct_absorption_at_589_nm_per_μm": 0, "efficiency_of_an_ideal_solar_cell_0.5_μm_thick_by_direct_absorption_percent": 3.7}, "ground_state": {"method": "r²SCAN+rVV10", "program": "dft", "energy_above_hull_meV_per_atom": 6, "magnetic_order": "none"}, "notes_on_the_results": {"notes": ["Every transition is moved up by 0.65 eV, which makes the least direct gap 3.06 eV, as in HSE06. That is also its band gap, to within 0.02 eV.", "The transition across r²SCAN+rVV10's least direct gap, at Γ, is allowed: its Kane energy 2|p|²/m is 1.16 eV, as a mean over polarisations.", "Some polarisation reaches 1 per μm at 3.06 eV, and at 3.34 eV all of them do, a spread of 0.29 eV. The first polarisation lies at 31° from a and the last along b, 90° apart.", "Up to 10 eV, the mean ε₂, smoothed by 0.1 eV, has peaks of 5.5 at 5.9 eV and 7.3 at 8.4 eV.", "Sunlight (AM1.5G) offers 1.6 mA/cm² above the band gap of 3.05 eV, of which a film 500 nm thick on a mirror, with no reflection at its front, absorbs 1.5. With only the radiative loss of a perfect absorber with that gap, a film's efficiency would be 3.7%."]}, "run_times": {"this_property": ["HSE06 single point with band energies (11 atoms, 42 k-points, bands at 6 k-points): 38 s on 16 vCPUs (Intel Xeon).", "r²SCAN+rVV10 single point with independent-particle optics (11 atoms, 60 k-points, 30-point k-mesh for the optics, 94 bands, k·p interpolation between the k-points): 98 s on 4 vCPUs (Intel Xeon).", "r²SCAN+rVV10 single point with independent-particle optics (11 atoms, 60 k-points, 1 k-point for the optics, 20 empty bands): 52 s on 4 vCPUs (Intel Xeon).", "Together these used 20 vCPU-minutes."]}}